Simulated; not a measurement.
{"formula": "La5RuPb3", "space_group": "P6_3/mcm", "property": "electric field gradients and quadrupole couplings", "method": {"name": "r²SCAN", "program": "dft", "known_error": "In our tests on 74 crystals, 83 quadrupole couplings of various elements lay typically 10% from the measured ones, and within 25% four times in five, though small ones can be far off."}, "notes": ["The gradients are for atoms at rest. Vzz is the tensor's principal value of largest size. A coupling is the size of eQVzz/h, for the isotope's tabulated quadrupole moment Q (Stone, IAEA, INDC(NDS)-0833, 2021). A site's number counts its element's sites in the structure's order.", "Spin–orbit coupling is left out, which can move the gradients at and beside Pb. In our tests it moved some heavy elements' by next to nothing, and Bi's in Bi₂Se₃ by over half.", "We haven't compared a gradient at Pb with measurement, so the known error doesn't cover it."], "caution": "Some of these results are doubtful; see the notes after them.", "structure": {"cell": {"a": 9.715, "c": 7.17}, "sites": [["La", "4d", "1/3", "2/3", 0], ["La", "6g", 0.2296, 0, 0.25], ["Ru", "2b", 0, 0, 0], ["Pb", "6g", 0.5894, 0, 0.25]], "relaxed_in": "r²SCAN", "starting_structure": "a calculated one from the Materials Project"}, "values": {"sites": {"La1": {"Vzz_1e21_V_per_m2": 2.85, "asymmetry": 0.0, "Vzz_axis": "along c (towards a neighbouring La)", "isotope": "139La", "quadrupole_coupling_size_MHz": 14.2, "highest_NQR_line_MHz": 3.05}, "La2": {"Vzz_1e21_V_per_m2": 4.45, "asymmetry": 0.36, "Vzz_axis": "along c", "isotope": "139La", "quadrupole_coupling_size_MHz": 22.2, "highest_NQR_line_MHz": 4.69}, "Ru": {"Vzz_1e21_V_per_m2": -0.47, "asymmetry": 0.0, "isotope": "101Ru", "quadrupole_coupling_size_MHz": 5.27, "highest_NQR_line_MHz": 1.58}, "Pb": {"Vzz_1e21_V_per_m2": 35.3, "asymmetry": 0.6}}}, "ground_state": {"method": "r²SCAN", "program": "dft", "energy_above_hull_meV_per_atom": 52, "magnetic_order": "none"}, "notes_on_the_results": {"notes": ["At Ru and Pb, a coarser mesh of k-points may change the gradient by up to a quarter, or by 0.04 × 10²¹ V/m² where it is small."]}, "run_times": {"this_property": ["r²SCAN single point with electric field gradients (18 atoms, 441 k-points): 23 s on 16 vCPUs (AMD EPYC).", "r²SCAN single point with electric field gradients (18 atoms, 175 k-points): 40 s on 4 vCPUs (AMD EPYC).", "Together these used 8.8 vCPU-minutes."]}}